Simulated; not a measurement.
{"material": "Hf0.5Zr0.5O2 with N on 3.12% of the anion sites and compensating vacancies on 1.56% of the O sites, stress-free", "series": ["Fluorite oxides with 2 N on anion sites and 1 anion vacancy, in a cell of 32 formula units, stress-free: the host changes", "Hf0.5Zr0.5O2 with 2n N on anion sites and n anion vacancies, in a cell of 32 formula units, stress-free: the number n changes"], "method": "Plane-wave PAW DFT in our DFT code, with static nuclei, in a neutral periodic cell of 32 formula units, Hf16Zr16O61N2. Structures were searched with the learned potential PET-MAD, which also proposed the steps, and relaxed on r²SCAN+rVV10's forces at the k-point (¼, ¼, ¼). Values in r²SCAN, PBEsol and LDA are each relaxed again in that functional, on its own lattice, and HSE06's are single points on the r²SCAN+rVV10 structures. Energies, gaps and charges are taken on four k-points that include Γ, after a search for lower electronic states, which also tries spin in the main method, and in the others if the gap is narrow. A gap is between the last filled and the first empty level there, a defect's included. The smooth cutoff is centred at 570 eV, or 510 eV in HSE06. The cell's edges are free and its angles held. The polar phase's long axis is a, its polar and spacer layers alternate along b, and its polar axis is c. Space groups are those of the pure oxides. The starting state was tested for a plateau by relaxing its atoms further, towards 0.001 eV/Å, and then its cell if they moved, and any fall of over 0.5 meV per formula unit was kept. The reversed states and any minimum on a route weren't tested so. The cations are in one fixed quasi-random arrangement. Coordinations are Hoppe's effective ones, with their weighted bond lengths. The dopants' and vacancies' sites aren't searched again in the reversed state, so it can differ in energy. Uniform reversal is a climbing elastic band on which the rows of anions along c are held in step, as is the ions' net shift along a and b. The atoms are otherwise free. A barrier is its top over the starting state. That top wasn't tested for a second unstable direction, so a lower way may lie beside it. The polarisation is half the charge that a reversal moves along c, by Berry phases. Those phases, and the images' and the reversed state's energies, are at (¼, ¼, ¼). The steepest slope is the field along c at which the band's own path would run downhill throughout. Nothing is relaxed in a field, so it only estimates the intrinsic coercive field. Real films switch by nuclei and moving walls, at lower fields. The free path holds no atoms, and its barrier depends on the cell's size. It was searched with PET-MAD, on which its way between the saddles rests. The other methods have only the saddle that is highest in the main one.", "known_errors": ["The checks against measurements give mean differences, for r²SCAN+rVV10 unless another method is named. Our marks were set beforehand. A value's is in brackets, and changes between compositions or stresses have to be within 50% of their size, with 80% going the right way.", "The polarisation by the tetragonal route, against spontaneous ones inferred from Y-doped HfO2 films: 12% off on 3 values (mark 20%). This met our marks.", "That polarisation, against √3 times the remanent one of (111) HfO2 films with Ce, Y or Zr: 2.1 times as large on 5 values (mark 20%); the changes are 46% off; 2 of 2 go the right way. This missed our marks. A remanent value counts only the part of a film that is polar and switches.", "The steepest slope of a uniform reversal's energy against its polarisation, on the route where it's least, against the coercive fields along c of (111) HfO2 films with Ce, Y or Zr: 7.7 times as large on 5 values (mark 50%). This missed our marks. Films switch by nuclei and moving walls.", "Barriers have no measured values. Other dopants weren't checked, nor the effects of vacancies or strain.", "VASP's r²SCAN+rVV10 differs by 4% on 22 barriers (of 74 meV per formula unit on average).", "In undoped crystals, on 24 barriers (of 106 meV per formula unit on average), the differences from the RPA are 5% for r²SCAN+rVV10, 7% for r²SCAN, 5% for PBEsol, 9% for LDA and 12% for HSE06.", "The free path is searched twice, the second time harder, and the lower sound one is kept. ", "Our DFT code warns that the Berry phases' mesh is coarse, but 2×2×4 k-points changed 15 polarisations by 0.3% at most.", "Another quasi-random arrangement of the dopants changed 48 uniform barriers by 11% on average, and 37 meV per formula unit at most."], "starting_state": {"r²SCAN+rVV10": {"a_b_c_A": [5.247, 5.042, 5.082], "volume_per_cation_site_A3": 33.61, "by_element": {"Hf": {"coordination": 6.7, "bond_A": 2.134, "bader_charge_e": 2.72}, "Zr": {"coordination": 6.6, "bond_A": 2.144, "bader_charge_e": 2.67}, "O": {"coordination": 3.4, "bond_A": 2.138, "bader_charge_e": -1.36}, "N": {"coordination": 3.8, "bond_A": 2.13, "bader_charge_e": -1.71}}, "mean_anion_shifts_from_fluorite_A": {"tetragonal_along_a": 0.34, "polar_along_c": 0.274, "antipolar_along_c": 0.269}}, "gap_eV": {"r²SCAN+rVV10": 3.68, "HSE06": 4.65}}, "uniform_reversal": {"by the tetragonal structure": {"motion": "The threefold oxygens go back through their fluorite sites, and the same layers end polar.", "barrier_meV_per_formula_unit": {"r²SCAN+rVV10": 49.5, "r²SCAN": 50.8, "PBEsol": 47.9, "LDA": 42.8, "HSE06": 49.3}, "polarisation_uC_per_cm2": {"r²SCAN+rVV10": 49.4, "r²SCAN": 47.9, "PBEsol": 50.1, "LDA": 51.9}, "steepest_slope_as_a_field_there_and_back_MV_per_cm": {"r²SCAN+rVV10": [12.9, 9.8], "r²SCAN": [12.6, 9.3], "PBEsol": [12.7, 9.5], "LDA": [12.0, 8.7]}, "reversed_state's_energy_meV_per_formula_unit": {"r²SCAN+rVV10": 12.2, "r²SCAN": 11.4, "PBEsol": 11.2, "LDA": 12.4}, "r²SCAN+rVV10": {"band": "It began as a straight one by the undistorted tetragonal structure, since a band by way of the relaxed tetragonal minimum was higher.", "anions'_mean_travel_against_the_cations_A": 0.534, "effective_charge_of_an_anion_over_that_travel_e": -1.97, "images": {"charge_switched_uC_per_cm2": [0.0, 6.3, 12.5, 19.9, 30.4, 36.8, 47.2, 60.2, 69.5, 78.2, 85.6, 92.3, 98.7], "energy_meV_per_formula_unit": [0.0, 6.7, 22.4, 40.2, 49.6, 47.4, 42.4, 45.4, 48.4, 43.8, 31.6, 18.3, 12.2], "largest_force_left_eV_per_A": 0.05}}, "top": {"r²SCAN+rVV10": {"a_b_c_A": [5.2, 5.07, 5.081], "volume_per_cation_site_A3": 33.49, "by_element": {"Hf": {"coordination": 6.4, "bond_A": 2.132, "bader_charge_e": 2.73}, "Zr": {"coordination": 6.4, "bond_A": 2.144, "bader_charge_e": 2.68}, "O": {"coordination": 3.3, "bond_A": 2.138, "bader_charge_e": -1.36}, "N": {"coordination": 3.8, "bond_A": 2.134, "bader_charge_e": -1.73}}, "mean_anion_shifts_from_fluorite_A": {"tetragonal_along_a": 0.273, "polar_along_c": 0.1, "antipolar_along_c": 0.069}}, "gap_eV": {"r²SCAN+rVV10": 3.85, "HSE06": 4.82}}}, "with the layers changing roles": {"motion": "The spacer layers turn polar as the polar ones turn into spacers. Halfway is the Pbcn structure, or the tetragonal one where the antipolar shift vanishes.", "barrier_meV_per_formula_unit": {"r²SCAN+rVV10": 64.8, "r²SCAN": 63.5, "PBEsol": 63.5, "HSE06": 62.7}, "polarisation_uC_per_cm2": {"r²SCAN+rVV10": 51.6, "r²SCAN": 49.6, "PBEsol": 52.1, "LDA": 54.2}, "steepest_slope_as_a_field_there_and_back_MV_per_cm": {"r²SCAN+rVV10": [12.5, 9.0], "r²SCAN": [12.8, 8.5], "PBEsol": [12.5, 8.6], "LDA": [11.9, 8.8]}, "reversed_state's_energy_meV_per_formula_unit": {"r²SCAN+rVV10": 33.7, "r²SCAN": 33.6, "PBEsol": 35.3, "LDA": 36.9}, "antipolar_shift_near_halfway_A": {"r²SCAN+rVV10": 0.01, "r²SCAN": 0.0, "PBEsol": 0.0, "LDA": 0.0}, "r²SCAN+rVV10": {"anions'_mean_travel_against_the_cations_A": 0.553, "effective_charge_of_an_anion_over_that_travel_e": -1.99, "images": {"charge_switched_uC_per_cm2": [0.0, 0.7, 2.8, 6.1, 10.5, 17.1, 24.6, 33.5, 47.3, 64.8, 76.9, 77.0, 85.0, 91.2, 97.2, 103.1], "energy_meV_per_formula_unit": [0.0, 0.2, 1.7, 6.5, 16.7, 33.5, 46.7, 49.2, 43.6, 56.1, 64.9, 64.8, 59.5, 48.9, 38.4, 33.7], "largest_force_left_eV_per_A": 0.05}}, "top": {"r²SCAN+rVV10": {"a_b_c_A": [5.225, 5.074, 5.084], "volume_per_cation_site_A3": 33.7, "by_element": {"Hf": {"coordination": 6.3, "bond_A": 2.126, "bader_charge_e": 2.72}, "Zr": {"coordination": 6.3, "bond_A": 2.135, "bader_charge_e": 2.67}, "O": {"coordination": 3.2, "bond_A": 2.133, "bader_charge_e": -1.36}, "N": {"coordination": 3.2, "bond_A": 2.096, "bader_charge_e": -1.72}}, "mean_anion_shifts_from_fluorite_A": {"tetragonal_along_a": 0.297, "polar_along_c": -0.133, "antipolar_along_c": 0.11}}, "gap_eV": {"r²SCAN+rVV10": 3.52, "HSE06": 4.45}}}, "across the cation planes": {"motion": "The threefold oxygens go on through a plane of cations, by the Pbcm structure. That moves charge the opposite way to the other two routes.", "barrier_meV_per_formula_unit": {"r²SCAN+rVV10": 163.8, "r²SCAN": 174.2, "PBEsol": 162.3, "LDA": 161.3, "HSE06": 192.0}, "polarisation_uC_per_cm2": {"r²SCAN+rVV10": 67.3, "r²SCAN": 68.2, "PBEsol": 66.9, "LDA": 67.1}, "steepest_slope_as_a_field_there_and_back_MV_per_cm": {"r²SCAN+rVV10": [17.8, 17.1], "r²SCAN": [18.6, 17.7], "PBEsol": [19.0, 18.5], "LDA": [19.8, 19.2]}, "reversed_state's_energy_meV_per_formula_unit": {"r²SCAN+rVV10": 18.0, "r²SCAN": 17.5, "PBEsol": 16.5, "LDA": 16.8}, "r²SCAN+rVV10": {"anions'_mean_travel_against_the_cations_A": 0.709, "effective_charge_of_an_anion_over_that_travel_e": -2.02, "images": {"charge_switched_uC_per_cm2": [0.0, 7.9, 18.6, 32.9, 50.1, 69.8, 87.5, 103.0, 116.4, 126.7, 134.5], "energy_meV_per_formula_unit": [0.0, 9.8, 42.2, 95.6, 145.6, 163.9, 147.4, 102.1, 54.8, 26.5, 18.0], "largest_force_left_eV_per_A": 0.05}}, "top": {"r²SCAN+rVV10": {"a_b_c_A": [5.27, 4.973, 5.03], "volume_per_cation_site_A3": 32.96, "by_element": {"Hf": {"coordination": 6.1, "bond_A": 2.114, "bader_charge_e": 2.7}, "Zr": {"coordination": 6.2, "bond_A": 2.131, "bader_charge_e": 2.66}, "O": {"coordination": 3.1, "bond_A": 2.111, "bader_charge_e": -1.35}, "N": {"coordination": 3.9, "bond_A": 2.105, "bader_charge_e": -1.68}}, "mean_anion_shifts_from_fluorite_A": {"tetragonal_along_a": 0.369, "polar_along_c": 0.634, "antipolar_along_c": 0.634}}, "gap_eV": {"r²SCAN+rVV10": 3.13, "HSE06": 4.12}}}}, "easiest_uniform_route": {"r²SCAN+rVV10": "by the tetragonal structure", "r²SCAN": "by the tetragonal structure", "PBEsol": "by the tetragonal structure", "LDA": "by the tetragonal structure", "HSE06": "by the tetragonal structure"}, "lowest_free_path_found": {"search": "PET-MAD relaxed 14 paths, towards 3 reversed states. The one that was kept, by its r²SCAN+rVV10 top, began as the route by the tetragonal structure, taken as a moving front. It has 2 high summits in PET-MAD, of which r²SCAN+rVV10 refined 1.", "barrier_meV_per_formula_unit": {"r²SCAN+rVV10": 45.5, "r²SCAN": 45.4, "PBEsol": 43.1, "LDA": 39.5, "HSE06": 44.2}, "r²SCAN+rVV10": {"barrier_eV_per_cell": 1.46, "barrier_over_the_lowest_uniform_one": 0.92, "rows_of_oxygen_at_the_top": {"under a fifth of the way": 0, "on their way": 8, "over four fifths of the way": 0}}, "top": {"r²SCAN+rVV10": {"a_b_c_A": [5.208, 5.07, 5.088], "volume_per_cation_site_A3": 33.59, "by_element": {"Hf": {"coordination": 6.4, "bond_A": 2.127, "bader_charge_e": 2.72}, "Zr": {"coordination": 6.5, "bond_A": 2.147, "bader_charge_e": 2.68}, "O": {"coordination": 3.3, "bond_A": 2.137, "bader_charge_e": -1.36}, "N": {"coordination": 3.7, "bond_A": 2.131, "bader_charge_e": -1.72}}, "mean_anion_shifts_from_fluorite_A": {"tetragonal_along_a": 0.282, "polar_along_c": 0.113, "antipolar_along_c": 0.089}}, "gap_eV": {"r²SCAN+rVV10": 3.92, "HSE06": 4.91}}}, "changes": {"from": "Hf0.5Zr0.5O2, stress-free", "the barrier to uniform reversal by the tetragonal structure, in meV per formula unit": {"r²SCAN+rVV10": -12.7, "r²SCAN": -10.3, "LDA": -14.1, "HSE06": -10.1, "methods_agree_on_the_sign": "yes"}, "the barrier to uniform reversal with the layers changing roles, in meV per formula unit": "Not compared, as the two cases' bands pass by different structures halfway.", "the barrier to uniform reversal across the cation planes, in meV per formula unit": {"r²SCAN+rVV10": 15.6, "r²SCAN": 12.4, "PBEsol": 9.9, "LDA": 13.0, "HSE06": 10.5, "methods_agree_on_the_sign": "yes"}, "the barrier on the lowest free path found, in meV per formula unit": {"methods_agree_on_the_sign": "yes", "note": "The two paths lead to different reversed states, by different routes, which the methods can rank differently."}, "the polarisation that reverses by the tetragonal structure, in μC/cm²": {"r²SCAN+rVV10": -4.4, "r²SCAN": -4.1, "PBEsol": -4.4, "LDA": -4.8, "methods_agree_on_the_sign": "yes"}, "the polarisation that reverses across the cation planes, in μC/cm²": {"r²SCAN+rVV10": 0.0, "r²SCAN": -0.3, "PBEsol": -0.1, "LDA": 0.4, "methods_agree_on_the_sign": "too close to tell"}}, "r²SCAN+rVV10_structure_at_the_top_by_the_tetragonal_structure": {"cell_A": [[10.401, 0.0, 0.0], [0.0, 10.14, 0.0], [0.0, 0.0, 10.162]], "fractional_positions": {"Hf": "0.0074 0.0059 0.0129; 0.0065 0.0050 0.5080; 0.9950 0.2505 0.7608; 0.0093 0.5051 0.5070; 0.9945 0.7461 0.2576; 0.2525 0.2506 0.5144; 0.2601 0.7496 0.5114; 0.4925 0.2498 0.2568; 0.4965 0.2396 0.7562; 0.5047 0.4991 0.0079; 0.5053 0.5019 0.5102; 0.4926 0.7429 0.2591; 0.7545 0.0106 0.7694; 0.7534 0.2504 0.0145; 0.7476 0.2381 0.5198; 0.7515 0.7491 0.0089", "Zr": "0.9941 0.2499 0.2636; 0.0048 0.5011 0.0134; 0.9925 0.7501 0.7642; 0.2464 0.9983 0.2598; 0.2437 0.0007 0.7599; 0.2575 0.2461 0.0068; 0.2475 0.5020 0.2609; 0.2452 0.5054 0.7600; 0.2539 0.7444 0.0080; 0.5069 0.0025 0.0104; 0.4961 0.0163 0.5023; 0.4823 0.7324 0.7795; 0.7458 0.9997 0.2662; 0.7442 0.4994 0.2630; 0.7463 0.5031 0.7619; 0.7605 0.7422 0.5081", "O": "0.1487 0.1294 0.1379; 0.1031 0.1357 0.3913; 0.1439 0.1332 0.6399; 0.1052 0.1302 0.8882; 0.0932 0.3862 0.1559; 0.1592 0.3912 0.4067; 0.0886 0.3865 0.6509; 0.1590 0.3835 0.9024; 0.1457 0.6317 0.1411; 0.1064 0.6384 0.3898; 0.1471 0.6364 0.6384; 0.1005 0.6300 0.8889; 0.0902 0.8865 0.1536; 0.1611 0.8915 0.4082; 0.0911 0.8865 0.6507; 0.1511 0.8816 0.8981; 0.3989 0.1145 0.1384; 0.3523 0.1227 0.3877; 0.3855 0.1248 0.6339; 0.3565 0.1153 0.8842; 0.3415 0.3596 0.1532; 0.4083 0.3670 0.4002; 0.3424 0.3655 0.6525; 0.4149 0.3535 0.9062; 0.3988 0.6093 0.1455; 0.3551 0.6208 0.3908; 0.3936 0.6185 0.6348; 0.3411 0.8569 0.1553; 0.4081 0.8654 0.3978; 0.3633 0.8709 0.6495; 0.3994 0.8685 0.9055; 0.6499 0.1287 0.1400; 0.6014 0.1357 0.3822; 0.6083 0.1338 0.8951; 0.5947 0.3818 0.1518; 0.6593 0.3857 0.4082; 0.5900 0.3865 0.6542; 0.6616 0.3873 0.9050; 0.6472 0.6311 0.1391; 0.6056 0.6311 0.3882; 0.6418 0.6448 0.6426; 0.6095 0.6264 0.8932; 0.5927 0.8820 0.1520; 0.6559 0.8907 0.4236; 0.6467 0.8769 0.8815; 0.8978 0.1172 0.1417; 0.8518 0.1178 0.3934; 0.8984 0.1149 0.6419; 0.8582 0.1273 0.8922; 0.8446 0.3662 0.1512; 0.9086 0.3658 0.4046; 0.8360 0.3551 0.6584; 0.9083 0.3702 0.9001; 0.8955 0.6203 0.1374; 0.8596 0.6168 0.3866; 0.8969 0.6144 0.6389; 0.8529 0.6257 0.8883; 0.8389 0.8624 0.1529; 0.9090 0.8657 0.3998; 0.8279 0.8612 0.6561; 0.9015 0.8737 0.9029", "N": "0.3592 0.6158 0.8903; 0.6357 0.1065 0.6389"}}, "run_times": ["tighter r²SCAN+rVV10 relaxations of the phases in our DFT code, 4 runs (95 atoms): 57 to 133 s each on 8 vCPUs (AMD EPYC, Intel Xeon).", "one route's r²SCAN+rVV10 relaxations and elastic bands in our DFT code, with starts and steps from PET-MAD, 4 runs (95 atoms): 780 to 2,547 s each on 8 vCPUs (AMD EPYC).", "a search for paths with PET-MAD, and its r²SCAN+rVV10 saddles in our DFT code, 2 runs (95 atoms): 1,738 to 2,417 s each on 16 vCPUs (AMD EPYC).", "r²SCAN+rVV10 single points in our DFT code, with a search for lower electronic states and Bader charges (95 atoms): 1,257 s on 16 vCPUs (AMD EPYC).", "the phases, bands and saddle relaxed again in r²SCAN, in our DFT code, with steps from PET-MAD (95 atoms): 2,167 s on 8 vCPUs (AMD EPYC).", "tighter r²SCAN relaxations of the phases in our DFT code (95 atoms): 495 s on 8 vCPUs (Intel Xeon).", "r²SCAN single points in our DFT code, with a search for lower electronic states (95 atoms): 661 s on 16 vCPUs (AMD EPYC).", "the phases, bands and saddle relaxed again in PBEsol, in our DFT code, with steps from PET-MAD (95 atoms): 1,614 s on 8 vCPUs (AMD EPYC).", "tighter PBEsol relaxations of the phases in our DFT code (95 atoms): 841 s on 8 vCPUs (Intel Xeon).", "PBEsol single points in our DFT code, with a search for lower electronic states (95 atoms): 105 s on 16 vCPUs (AMD EPYC).", "the phases, bands and saddle relaxed again in LDA, in our DFT code, with steps from PET-MAD (95 atoms): 1,844 s on 8 vCPUs (AMD EPYC).", "tighter LDA relaxations of the phases in our DFT code (95 atoms): 252 s on 8 vCPUs (Intel Xeon).", "LDA single points in our DFT code, with a search for lower electronic states (95 atoms): 123 s on 16 vCPUs (Intel Xeon).", "HSE06 single points in our DFT code, with a search for lower electronic states (95 atoms): 82 s on one H200.", "r²SCAN+rVV10 single points in our DFT code, with a search for lower electronic states and Berry phases (95 atoms): 1,711 s on 16 vCPUs (AMD EPYC).", "r²SCAN single points in our DFT code, with a search for lower electronic states and Berry phases (95 atoms): 1,688 s on 16 vCPUs (AMD EPYC).", "PBEsol single points in our DFT code, with a search for lower electronic states and Berry phases (95 atoms): 405 s on 16 vCPUs (AMD EPYC).", "LDA single points in our DFT code, with a search for lower electronic states and Berry phases (95 atoms): 372 s on 16 vCPUs (AMD EPYC)."]}